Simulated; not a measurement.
{"formula": "Tb2B2C3", "space_group": "Cmmm", "property": "electric field gradients and quadrupole couplings", "method": {"name": "r²SCAN", "program": "our DFT code", "known_error": "In our tests on 74 crystals, 83 quadrupole couplings of various elements lay typically 10% from the measured ones, and within 25% four times in five, though small ones can be far off."}, "notes": ["The gradients are for atoms at rest. Vzz is the tensor's principal value of largest size. A coupling is the size of eQVzz/h, for the isotope's tabulated quadrupole moment Q (Stone, IAEA, INDC(NDS)-0833, 2021). A site's number counts its element's sites in the structure's order.", "In our tests on five metals of lanthanides with 4f in the core, each relaxed in both codes, our DFT code's and VASP's gradients at atoms other than the lanthanide and Pt differed by up to a quarter, and small ones and their asymmetries by more.", "Any hyperfine field from the 4f moments of Tb is left out.", "The remaining notes are on the crystal's structure and ground state.", "Tb is calculated as trivalent, with its 4f electrons held in the core, so their moment and levels are left out. Its PAW file is pslibrary's, regenerated with an added f projector that was set by agreement with VASP."], "caution": "Some of these results are doubtful; see the notes after them.", "values": {"sites": {"Tb": {"Vzz_1e21_V_per_m2": null}, "B": {"Vzz_1e21_V_per_m2": -0.11, "asymmetry": 0.56, "Vzz_axis": "along b (towards a neighbouring C)", "isotope": "11B", "quadrupole_coupling_size_MHz": 0.105, "highest_NQR_line_MHz": 0.055}, "C1": {"Vzz_1e21_V_per_m2": -2.5, "asymmetry": 0.14}, "C2": {"Vzz_1e21_V_per_m2": -0.47, "asymmetry": 0.65}}}, "structure": {"cell": {"a": 3.389, "b": 13.239, "c": 3.694}, "sites": [["Tb", "4i", 0, 0.1368, 0], ["B", "4j", 0, 0.2834, 0.5], ["C", "2c", 0.5, 0, 0.5], ["C", "4j", 0, 0.3996, 0.5]], "relaxed_in": "r²SCAN", "starting_structure": "a calculated one from the Materials Project"}, "ground_state": {"method": "r²SCAN", "program": "our DFT code", "energy_above_hull_meV_per_atom": 120, "magnetic_order_without_4f_moments": "none"}, "notes_on_the_results": {"notes": ["In 10²¹ V/m², Vzz comes out as +14.8 (asymmetry 0.45) at Tb. That isn't given as a value, since the 4f electrons are frozen as a round shell, which leaves out their own gradient.", "At B, a coarser mesh of k-points changes the gradient by 6%.", "By Löwdin's projections, B's p orbital along the axis of Vzz holds 0.79 electrons, and the two across it 0.85 each on average. These counts move charge from anions to cations, so they compare only between sites with like neighbours, and to about 0.03 electron. In our tests an imbalance of under 0.2 electron followed the gradient poorly.", "At C1 and C2, a coarser mesh of k-points may change the gradient by up to a quarter, or by 0.04 × 10²¹ V/m² where it is small."]}, "run_times": {"this_property": ["Our DFT code, r²SCAN single point with electric field gradients, 2 runs (7 atoms): 7 s (2,340 k-points) and 14 s (4,608 k-points) on 16 vCPUs (AMD EPYC).", "Our DFT code, r²SCAN single point (7 atoms, 1,050 k-points): 14 s on 4 vCPUs (AMD EPYC).", "Together these used 6.5 vCPU-minutes."]}}